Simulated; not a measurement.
{"formula": "YPdCuSn", "space_group": "F-43m", "property": "Bader charges", "method": {"name": "r²SCAN, with Bader's analysis of the density", "program": "our DFT code", "known_error": "In our tests on over 100 crystals, our DFT code's and VASP's mean charges of an element differed by 0.01 e in the median, and by about 0.3 e at most, in perchlorates, where our DFT code's match a calculation with all the electrons."}, "notes": ["A Bader charge is not an oxidation state: in a salt it's usually smaller, and in an alloy it also counts how the atoms share the space.", "Our own script averages the atoms' charges, and gives any maximum of the density on a bond between two like atoms of a non-metal or metalloid to those atoms.", "Electrons between the atoms, as in an electride, count as an atom's unless the density has a maximum there.", "The values leave out spin–orbit coupling."], "values": {"mean_charges_e": {"Y": 1.64, "Pd": -1.02, "Cu": -0.41, "Sn": -0.21}, "mean_basin_volumes_Å3": {"Y": 14.4, "Pd": 21.2, "Cu": 16.4, "Sn": 22.6}}, "structure": {"cell": {"a": 6.683}, "sites": [["Y", "4a", 0, 0, 0], ["Pd", "4c", 0.25, 0.25, 0.25], ["Cu", "4d", 0.75, 0.75, 0.75], ["Sn", "4b", 0.5, 0.5, 0.5]], "relaxed_in": "r²SCAN", "starting_structure": "a calculated one from the Open Quantum Materials Database"}, "ground_state": {"method": "r²SCAN", "program": "our DFT code", "energy_above_hull_meV_per_atom": 105, "magnetic_order": "none"}, "run_times": {"this_property": ["Our DFT code, r²SCAN single point with Bader charges (4 atoms, 14×14×14 k-mesh): 12 s on 4 vCPUs (AMD EPYC)."]}}